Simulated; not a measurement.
{"series": "Ions by the loss of X from Se(NCO)X, in the gas", "what_changes": "the ligand X", "about": "These values are gathered from the members' own records, and the series may have further members that aren't given here. A pair of members is compared in the methods that have both. The methods disagree on it if two put it in opposite orders, each by more than any stated margin, and it's otherwise too close to tell if one is within that margin. Signs are counted likewise. A percentage is null where the mean size is within the margin. Agreement between methods doesn't show that they're right.", "quantities": [{"quantity": "the threshold at 0 K of dissociative attachment, with the electron on what is lost, in eV", "methods_and_checks": ["A threshold is the least energy that an electron has to bring for the parts at rest, with no barrier or resonance calculated, and a negative one means that the step gives out energy. Single points in PySCF, in a triple-zeta basis with diffuse functions (quadruple zeta for CCSD(T)), on ωB97X-D3(BJ) structures, with a shared spin–orbit shift and, unless the value is vertical, zero-point energy. A member may never have been made. Each ion has the lowest form that any start reached. Other isomers weren't searched for, and may lie lower. Thresholds of attachment aren't checked against measurements."], "members": [{"member": "e⁻ + SeH(NCO) → Se(NCO) + H⁻ (X = H)", "ωB97M-V": 2.18, "PBE0-D3(BJ)": 2.32, "r²SCAN-D4": 2.25, "B2GP-PLYP-D3(BJ)": 2.39, "CCSD(T)": 2.29}, {"member": "e⁻ + SeMe(NCO) → Se(NCO) + CH3⁻ (X = Me)", "ωB97M-V": 2.52, "PBE0-D3(BJ)": 2.65, "r²SCAN-D4": 2.53, "B2GP-PLYP-D3(BJ)": 2.58, "CCSD(T)": 2.55}, {"member": "e⁻ + SeCl(NCO) → Se(NCO) + Cl⁻ (X = Cl)", "ωB97M-V": -1.11, "PBE0-D3(BJ)": -1.0, "r²SCAN-D4": -1.05, "B2GP-PLYP-D3(BJ)": -1.1, "CCSD(T)": -1.06}, {"member": "e⁻ + Se(NCO)2 → Se(NCO) + NCO⁻ (X = NCO, isocyanato)", "ωB97M-V": -1.04, "PBE0-D3(BJ)": -0.93, "r²SCAN-D4": -0.97, "B2GP-PLYP-D3(BJ)": -1.05, "CCSD(T)": -1.07}], "agreement": {"margin": 0.05, "all methods": {"on_each_member's_sign": {"agree": 4, "disagree": 0}, "on_each_pair's_order": {"agree": 5, "disagree": 0, "too_close_to_tell": 1}}, "PBE0-D3(BJ) against ωB97M-V": {"on_each_member's_sign": {"agree": 4, "disagree": 0}, "on_each_pair's_order": {"agree": 6, "disagree": 0}, "mean_difference": 0.122, "mean_absolute_difference_as_percent_of_the_mean_size": 7.2, "mean_absolute_difference_in_changes_between_members_as_percent_of_their_mean_size": 0.8}, "r²SCAN-D4 against ωB97M-V": {"on_each_member's_sign": {"agree": 4, "disagree": 0}, "on_each_pair's_order": {"agree": 6, "disagree": 0}, "mean_difference": 0.0525, "mean_absolute_difference_as_percent_of_the_mean_size": 3.1, "mean_absolute_difference_in_changes_between_members_as_percent_of_their_mean_size": 1.3}, "B2GP-PLYP-D3(BJ) against ωB97M-V": {"on_each_member's_sign": {"agree": 4, "disagree": 0}, "on_each_pair's_order": {"agree": 5, "disagree": 0, "too_close_to_tell": 1}, "mean_difference": 0.0675, "mean_absolute_difference_as_percent_of_the_mean_size": 4.2, "mean_absolute_difference_in_changes_between_members_as_percent_of_their_mean_size": 5.0}, "CCSD(T) against ωB97M-V": {"on_each_member's_sign": {"agree": 4, "disagree": 0}, "on_each_pair's_order": {"agree": 5, "disagree": 0, "too_close_to_tell": 1}, "mean_difference": 0.04, "mean_absolute_difference_as_percent_of_the_mean_size": 3.2, "mean_absolute_difference_in_changes_between_members_as_percent_of_their_mean_size": 3.1}}}, {"quantity": "the threshold at 0 K of dissociative ionisation, in eV", "methods_and_checks": ["A threshold is the least energy that an electron has to bring for the parts at rest, with no barrier or resonance calculated, and a negative one means that the step gives out energy. Single points in PySCF, in a triple-zeta basis with diffuse functions (quadruple zeta for CCSD(T)), on ωB97X-D3(BJ) structures, with a shared spin–orbit shift and, unless the value is vertical, zero-point energy. A member may never have been made. Each ion has the lowest form that any start reached. Other isomers weren't searched for, and may lie lower. The check that follows covers only the members that are marked as within it. On 16 measured thresholds of dissociative ionisation (of halomethanes, three hydrides and three carbonyls), ωB97M-V is off by a mean of 0.25 eV (2.1%), which passes the limit of 3% that was set beforehand, as do its trends."], "members": [{"member": "e⁻ + SeH(NCO) → Se(NCO)⁺ + H + 2 e⁻ (X = H)", "ωB97M-V": 11.99, "PBE0-D3(BJ)": 11.88, "r²SCAN-D4": 11.87, "B2GP-PLYP-D3(BJ)": 11.9, "CCSD(T)": 12.1}, {"member": "e⁻ + SeMe(NCO) → Se(NCO)⁺ + CH3 + 2 e⁻ (X = Me)", "ωB97M-V": 11.62, "PBE0-D3(BJ)": 11.55, "r²SCAN-D4": 11.35, "B2GP-PLYP-D3(BJ)": 11.53, "CCSD(T)": 11.69}, {"member": "e⁻ + SeCl(NCO) → Se(NCO)⁺ + Cl + 2 e⁻ (X = Cl)", "ωB97M-V": 11.52, "PBE0-D3(BJ)": 11.5, "r²SCAN-D4": 11.46, "B2GP-PLYP-D3(BJ)": 11.41, "CCSD(T)": 11.55}, {"member": "e⁻ + Se(NCO)2 → Se(NCO)⁺ + NCO + 2 e⁻ (X = NCO, isocyanato)", "ωB97M-V": 11.49, "PBE0-D3(BJ)": 11.46, "r²SCAN-D4": 11.33, "B2GP-PLYP-D3(BJ)": 11.55, "CCSD(T)": 11.59}], "agreement": {"margin": 0.05, "all methods": {"on_each_member's_sign": {"agree": 4, "disagree": 0}, "on_each_pair's_order": {"agree": 3, "disagree": 2, "too_close_to_tell": 1}}, "PBE0-D3(BJ) against ωB97M-V": {"on_each_member's_sign": {"agree": 4, "disagree": 0}, "on_each_pair's_order": {"agree": 4, "disagree": 0, "too_close_to_tell": 2}, "mean_difference": -0.0575, "mean_absolute_difference_as_percent_of_the_mean_size": 0.5, "mean_absolute_difference_in_changes_between_members_as_percent_of_their_mean_size": 19.4}, "r²SCAN-D4 against ωB97M-V": {"on_each_member's_sign": {"agree": 4, "disagree": 0}, "on_each_pair's_order": {"agree": 3, "disagree": 1, "too_close_to_tell": 2}, "mean_difference": -0.152, "mean_absolute_difference_as_percent_of_the_mean_size": 1.3, "mean_absolute_difference_in_changes_between_members_as_percent_of_their_mean_size": 41.9}, "B2GP-PLYP-D3(BJ) against ωB97M-V": {"on_each_member's_sign": {"agree": 4, "disagree": 0}, "on_each_pair's_order": {"agree": 4, "disagree": 0, "too_close_to_tell": 2}, "mean_difference": -0.0575, "mean_absolute_difference_as_percent_of_the_mean_size": 0.8, "mean_absolute_difference_in_changes_between_members_as_percent_of_their_mean_size": 31.9}, "CCSD(T) against ωB97M-V": {"on_each_member's_sign": {"agree": 4, "disagree": 0}, "on_each_pair's_order": {"agree": 5, "disagree": 0, "too_close_to_tell": 1}, "mean_difference": 0.0775, "mean_absolute_difference_as_percent_of_the_mean_size": 0.7, "mean_absolute_difference_in_changes_between_members_as_percent_of_their_mean_size": 16.9}}}, {"quantity": "the threshold at 0 K of dissociative attachment, with the electron on what remains, in eV", "methods_and_checks": ["A threshold is the least energy that an electron has to bring for the parts at rest, with no barrier or resonance calculated, and a negative one means that the step gives out energy. Single points in PySCF, in a triple-zeta basis with diffuse functions (quadruple zeta for CCSD(T)), on ωB97X-D3(BJ) structures, with a shared spin–orbit shift and, unless the value is vertical, zero-point energy. A member may never have been made. Each ion has the lowest form that any start reached. Other isomers weren't searched for, and may lie lower. Thresholds of attachment aren't checked against measurements."], "members": [{"member": "e⁻ + SeH(NCO) → Se(NCO)⁻ + H (X = H)", "ωB97M-V": 0.4, "PBE0-D3(BJ)": 0.39, "r²SCAN-D4": 0.47, "B2GP-PLYP-D3(BJ)": 0.34, "CCSD(T)": 0.38}, {"member": "e⁻ + SeMe(NCO) → Se(NCO)⁻ + CH3 (X = Me)", "ωB97M-V": 0.03, "PBE0-D3(BJ)": 0.06, "r²SCAN-D4": -0.05, "B2GP-PLYP-D3(BJ)": -0.03, "CCSD(T)": -0.03}, {"member": "e⁻ + SeCl(NCO) → Se(NCO)⁻ + Cl (X = Cl)", "ωB97M-V": -0.07, "PBE0-D3(BJ)": 0.01, "r²SCAN-D4": 0.07, "B2GP-PLYP-D3(BJ)": -0.15, "CCSD(T)": -0.17}, {"member": "e⁻ + Se(NCO)2 → Se(NCO)⁻ + NCO (X = NCO, isocyanato)", "ωB97M-V": -0.11, "PBE0-D3(BJ)": -0.03, "r²SCAN-D4": -0.07, "B2GP-PLYP-D3(BJ)": -0.01, "CCSD(T)": -0.12}], "agreement": {"margin": 0.05, "all methods": {"on_each_member's_sign": {"agree": 1, "disagree": 1, "too_close_to_tell": 2}, "on_each_pair's_order": {"agree": 3, "disagree": 2, "too_close_to_tell": 1}}, "PBE0-D3(BJ) against ωB97M-V": {"on_each_member's_sign": {"agree": 1, "disagree": 0, "too_close_to_tell": 3}, "on_each_pair's_order": {"agree": 4, "disagree": 0, "too_close_to_tell": 2}, "mean_difference": 0.045, "mean_absolute_difference_as_percent_of_the_mean_size": 32.8, "mean_absolute_difference_in_changes_between_members_as_percent_of_their_mean_size": 19.6}, "r²SCAN-D4 against ωB97M-V": {"on_each_member's_sign": {"agree": 2, "disagree": 1, "too_close_to_tell": 1}, "on_each_pair's_order": {"agree": 3, "disagree": 1, "too_close_to_tell": 2}, "mean_difference": 0.0425, "mean_absolute_difference_as_percent_of_the_mean_size": 54.1, "mean_absolute_difference_in_changes_between_members_as_percent_of_their_mean_size": 42.3}, "B2GP-PLYP-D3(BJ) against ωB97M-V": {"on_each_member's_sign": {"agree": 2, "disagree": 0, "too_close_to_tell": 2}, "on_each_pair's_order": {"agree": 4, "disagree": 0, "too_close_to_tell": 2}, "mean_difference": -0.025, "mean_absolute_difference_as_percent_of_the_mean_size": 49.2, "mean_absolute_difference_in_changes_between_members_as_percent_of_their_mean_size": 33.1}, "CCSD(T) against ωB97M-V": {"on_each_member's_sign": {"agree": 3, "disagree": 0, "too_close_to_tell": 1}, "on_each_pair's_order": {"agree": 5, "disagree": 0, "too_close_to_tell": 1}, "mean_difference": -0.0475, "mean_absolute_difference_as_percent_of_the_mean_size": 31.1, "mean_absolute_difference_in_changes_between_members_as_percent_of_their_mean_size": 19.0}}}]}